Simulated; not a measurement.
{"formula": "Sb2SeS2", "space_group": "R-3m", "property": "Seebeck coefficient against doping and temperature", "of": {"carriers": "electrons"}, "method": {"name": "Boltzmann equation at a constant relaxation time, on HSE06's bands with spin–orbit coupling, as our own script fitted them to its levels and r²SCAN's", "program": "The DFT code and BoltzTraP2 26.3.1", "known_error": "In our tests on 16 doped crystals with gaps under 1 eV in r²SCAN, it missed 66 measured coefficients by 20 μV/K in the median, and nine in ten by under 70. Our checks add no k-points between the lines that a note describes, so a value can occasionally be off by several times what they show, above all where many bands cross near an edge, as in a supercell."}, "notes": ["Each mass is that of one parabolic band with as many electrons and the same conductivity or Seebeck coefficient. Those are of the electrons alone, and count the undoped crystal's own among them.", "While one sign of carrier conducts, the coefficient depends on how the relaxation time changes with energy, and not on its length. The second set of values has scattering in proportion to the density of states, which in doped crystals missed measurements by more, nearly always falling short, and sometimes had the wrong sign.", "Doping only moves the Fermi level in the static crystal's bands, which is crude at 10²¹ per cm³. Phonon drag and polarons are left out, and whether the crystal can be so doped or so heated isn't calculated.", "The remaining notes are on the crystal's structure and ground state.", "Without spin–orbit coupling, a narrow gap in r²SCAN+rVV10 of a compound of Sb, Te, Hg or Tl can be too wide as well as too narrow.", "With spin–orbit coupling a gap in r²SCAN+rVV10 is usually too narrow, so it needn't be nearer the real one than the gap without."], "caution": "Some of these results are doubtful; see the notes after them.", "structure": {"cell": {"a": 3.938, "c": 28.288}, "sites": [["Sb", "6c", 0, 0, 0.4013], ["Se", "3a", 0, 0, 0], ["S", "6c", 0, 0, 0.2158]], "relaxed_in": "r²SCAN+rVV10", "starting_structure": "a calculated one from the Open Quantum Materials Database"}, "values": {"net_doping_per_cm3": [1e+18, 1e+19, 1e+20, 1e+21], "seebeck_coefficient_microvolt_per_K": {"300 K": [-362, -181, -51, null], "600 K": [-458, -265, -95, null], "900 K": [-317, -316, -144, null]}, "seebeck_coefficient_with_scattering_by_density_of_states_microvolt_per_K": {"300 K": [-294, -119, -34, null], "600 K": [-396, -207, -59, null], "900 K": [-408, -257, -84, null]}, "seebeck_coefficient_by_axis_microvolt_per_K": {"a": {"300 K": [-363, -183, -51, null], "600 K": [-460, -266, -95, null], "900 K": [-363, -316, -141, null]}, "c": {"300 K": [-316, -127, null, null], "600 K": [-383, -201, null, null], "900 K": [446, -298, -320, null]}}, "conductivity_over_relaxation_time_1e18_per_ohm_m_s": {"300 K": [0.12, 1.2, 9.2, null], "600 K": [0.1, 1.0, 8.5, null], "900 K": [0.15, 0.9, 7.6, null]}, "conductivity_over_relaxation_time_by_axis_1e18_per_ohm_m_s": {"a": {"300 K": [0.18, 1.7, 14, null], "600 K": [0.15, 1.5, 13, null], "900 K": [0.21, 1.3, 11, null]}, "c": {"300 K": [0.012, 0.097, null, null], "600 K": [0.0065, 0.056, null, null], "900 K": [0.025, 0.049, 0.38, null]}}, "undoped_seebeck_coefficient_microvolt_per_K": {"600 K": -210, "900 K": -111}, "undoped_seebeck_coefficient_with_scattering_by_density_of_states_microvolt_per_K": {"600 K": -632, "900 K": -429}, "undoped_seebeck_coefficient_by_axis_microvolt_per_K": {"a": {"600 K": -346, "900 K": -208}, "c": {"600 K": 784, "900 K": 620}}, "undoped_conductivity_over_relaxation_time_1e18_per_ohm_m_s": {"600 K": 0.0046, "900 K": 0.11}, "undoped_conductivity_over_relaxation_time_by_axis_1e18_per_ohm_m_s": {"a": {"600 K": 0.0061, "900 K": 0.14}, "c": {"600 K": 0.0017, "900 K": 0.038}}, "undoped_carriers_of_each_sign_per_cm3": {"600 K": 3e+16, "900 K": 8e+17}, "fermi_level_above_the_conduction_band_bottom_eV": {"300 K": [-0.04, 0.03, 0.18, null], "600 K": [-0.14, -0.02, 0.17, null], "900 K": [-0.25, -0.09, 0.14, null]}, "conductivity_mass_in_electron_masses": {"300 K": [0.23, 0.24, 0.31, null], "600 K": [0.27, 0.28, 0.33, null], "900 K": [0.31, 0.32, 0.37, null]}, "seebeck_mass_in_electron_masses": {"300 K": [0.36, 0.38, 0.37, null], "600 K": [0.38, 0.38, 0.37, null], "900 K": [0.4, 0.4, 0.41, null]}, "highest_power_factor_over_relaxation_time_1e10_W_per_m_K2_s": {"300 K": 6.8, "600 K": 27, "900 K": 52}, "doping_at_that_power_factor_per_cm3": {"300 K": 7e+20, "600 K": 8e+20, "900 K": 9e+20}, "seebeck_coefficient_at_that_power_factor_microvolt_per_K": {"300 K": -48, "600 K": -86, "900 K": -112}, "with_a_coefficient_of_at_least_100_microvolt_per_K": {"highest_power_factor_over_relaxation_time_1e10_W_per_m_K2_s": {"300 K": 4.2, "600 K": 9.5}, "doping_at_that_power_factor_per_cm3": {"300 K": 3e+19, "600 K": 4e+19}, "seebeck_coefficient_at_that_power_factor_microvolt_per_K": {"300 K": -124, "600 K": -161}}, "gap_of_these_bands_eV": 0.76}, "ground_state": {"method": "r²SCAN+rVV10", "program": "dft", "energy_above_hull_meV_per_atom": 76, "magnetic_order": "none"}, "notes_on_the_results": {"notes": ["The bands are r²SCAN's, corrected by a fit to HSE06's own levels at 58 k-points. Near the edges the fit misses a point that is left out of it by about 1 meV, on average.", "The bands have a gap of 0.76 eV, against a gap of 0.56 eV in r²SCAN with spin–orbit coupling.", "Within 0.3 eV of their bottom, the conduction bands have minima at Γ (one valley).", "The sums count the calculated bands' states within 1.2 eV of the band edges, with BoltzTraP2's limit on the Fermi function's argument (fd._FD_XMAX) set to 60. For the second set, our script finds the mean squared velocity at each energy in bins of 0.005 meV, on up to eight randomly shifted k-meshes.", "BoltzTraP2 interpolated the bands from 1,703 k-points that symmetry leaves distinct, and misses further points near the edges by about 1 meV. The crystal's lattice planes lie up to 9.4 Å apart, so each k-point near a band edge was put on a line of 16 across the zone, at right angles to those planes. As a check, the sums were repeated with lines of half as many, and with a Fourier series that is smoother from one line to the next, each time with other random shifts. That changes the given tables of Seebeck coefficients and conductivities by 1% or less, with a coefficient's size taken as at least 86 μV/K and at most 500. The values along an axis are null wherever it conducts under 2% as well as the best, since the fit's errors of a few meV can exceed the bands' own dispersion along it.", "The undoped crystal's own electrons and holes change the coefficient by 10 μV/K or more up to 10¹⁸ per cm³ at 900 K, and the second set's often at heavier doping and lower temperature too. Those values hang on the gap, and on giving electrons and holes the same relaxation time.", "The undoped values hang on the gap, and the coefficient above all on the assumption that electrons and holes have the same relaxation time. At 600 K they hold only for a perfect crystal, since a real one's defects can outnumber so few carriers. At 300 K so few carriers cross the gap that they aren't given.", "A Seebeck coefficient is also null where the Fermi level would lie over 0.5 eV beyond the gap, which wasn't calculated.", "The values without an axis are for grains of all orientations side by side. It can conduct under 5% as well along c as it does at best, so the coefficient there is of little use, and a few carriers of the other sign can set it.", "The highest power factor is sought among the dopings of 10¹⁷ to 10²¹ per cm³ that give the coefficient the carriers' own sign, and leave the Fermi level within 0.5 eV of the gap. At 300, 600 and 900 K it is still rising at one of those limits. At 300 and 600 K its coefficient is under 100 μV/K in size, so the carriers' own conduction of heat would leave a poor thermoelectric."]}, "run_times": {"this_property": ["r²SCAN single point, 2 runs (5 atoms): 3 s (100 k-points) and 5 s (392 k-points) on 4 vCPUs (AMD EPYC).", "r²SCAN single point with band energies, 3 runs (5 atoms, 242 k-points): from 7 s (bands at 33 k-points) to 11 s (bands at 104 k-points) on 4 vCPUs (AMD EPYC), summing to 25 s.", "r²SCAN+SOC single point with band energies, 3 runs (5 atoms, 169 k-points): from 10 s (bands at 48 k-points) to 23 s (bands at 188 k-points) on 16 vCPUs (Intel Xeon), summing to 55 s.", "r²SCAN+SOC single point with band energies (5 atoms, 169 k-points, bands at 10 k-points): 25 s on 4 vCPUs (Intel Xeon).", "Gaussian-process model of a hybrid's correction to the bands, 3 runs: 1 to 2 s each on 4 vCPUs (AMD EPYC), summing to 4 s.", "HSE06+SOC single point with band energies, 2 runs (5 atoms, 50 k-points, light settings): 1.8 min (bands at 28 k-points) and 1.8 min (bands at 20 k-points) on 16 vCPUs (Intel Xeon).", "r²SCAN+SOC single point with band energies, 7 runs (5 atoms, 169 k-points): from 25 s to 27 s (both of those: bands at 201 k-points) on 16 vCPUs (Intel Xeon), summing to 3.1 min.", "BoltzTraP2, band interpolation and Boltzmann transport, 3 runs (5 atoms, 4 bands): from 13 s (859 irreducible k-points) to 20 s (1,703 irreducible k-points) on 4 vCPUs (AMD EPYC), summing to 49 s.", "BoltzTraP2, band interpolation and search for valleys (5 atoms, 4 bands, 300 irreducible k-points): 4 s on 4 vCPUs (AMD EPYC).", "Together these used 2.1 vCPU-hours."]}}